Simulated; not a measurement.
{"formula": "MgCu4Zn8", "space_group": "I4/mmm", "property": "relaxed structure and formation energy", "method": {"name": "r²SCAN", "program": "dft", "known_error": "On alloys and other crystals with few anions or none in our tests, it missed measured formation enthalpies by 0.05 eV per atom and volumes by 1.5% on average. Its competing phases and elements may have used any of our builds. Put on one zero, their energies agreed within 0.13 meV per atom in nine of ten, but about one magnetic run in fifty ended in another state."}, "notes": ["A learned potential took the relaxation's first steps, and DFT finished it. No distortion of lower symmetry was looked for, except any that an order of spins or orbitals brings, so the crystal may be unstable against one.", "The hull is built from a list of measured and predicted phases of these elements, in the same method. Most of those were relaxed by a learned potential and then loosely by DFT, which in a few left the potential's cell as it was.", "In our tests the cohesive energies of 22 transition metals missed by 0.4 eV per atom on average, and a compound carries its elements' errors in proportion.", "The states at the Fermi level are averaged over about 0.1 eV.", "A label such as Zn1 counts that element's sites, in the structure's order.", "The formation energy is relative to hcp Mg, fcc Cu and hcp Zn.", "Our list of phases has no other structure of this formula, so none was compared."], "values": {"formation_energy_eV_per_atom": -0.116, "energy_above_hull_meV_per_atom": 22, "cohesive_energy_eV_per_atom": 2.35, "band_gap_eV": 0.0, "states_at_fermi_level_per_eV_per_atom": 0.16, "unenhanced_sommerfeld_coefficient_mJ_per_K2_per_mol_of_atoms": 0.37, "density_g_per_cm3": 7.4, "volume_Å3_per_atom": 13.83, "magnetic_order": "none", "dimensions_of_bonding": 3, "is_polar": false, "nearest_neighbours_Å": {"Cu–Cu": 2.46, "Cu–Zn": 2.48, "Mg–Zn": 2.95}, "neighbours": {"Mg": "12 Zn (4 at 2.95 and 8 at 3.08 Å) and 8 Cu at 3.26 Å", "Cu": "2 Cu at 2.46 Å, 8 Zn (4 at 2.48 and 4 at 2.60 Å) and 2 Mg at 3.26 Å [icosahedron]", "Zn1": "4 Cu at 2.60 Å, 9 Zn (5 at 2.65 to 2.76 and 4 at 3.09 Å) and 1 Mg at 2.95 Å", "Zn2": "4 Cu at 2.48 Å, 6 Zn (2 at 2.62, 2 at 2.69 and 2 at 2.76 Å) and 2 Mg at 3.08 Å [distorted icosahedron]"}, "lowest_mixture_of_other_formulas": [{"formula": "Cu17Zn35", "space_group": "P1", "share_of_atoms": 0.462, "formation_energy_eV_per_atom": -0.115, "structure_is_from": "the Materials Project"}, {"formula": "Cu5Zn8", "space_group": "I-43m", "share_of_atoms": 0.308, "formation_energy_eV_per_atom": -0.126, "structure_is_from": "the Materials Project"}, {"formula": "Mg2CuZn3", "space_group": "R-3m", "share_of_atoms": 0.231, "formation_energy_eV_per_atom": -0.198, "structure_is_from": "Alexandria"}], "energy_above_that_mixture_meV_per_atom": 22}, "structure": {"cell": {"a": 8.545, "c": 4.924}, "sites": [["Mg", "2a", 0, 0, 0], ["Cu", "8f", 0.25, 0.25, 0.25], ["Zn", "8i", 0.3451, 0, 0], ["Zn", "8j", 0.283, 0.5, 0]], "relaxed_in": "r²SCAN", "before_relaxation": {"source": "a calculated one from the Alexandria database", "space_group": "I4/mmm", "cell": {"a": 8.691, "c": 4.983}, "sites": [["Mg", "2a", 0, 0, 0], ["Cu", "8f", 0.25, 0.25, 0.25], ["Zn", "8i", 0.3432, 0, 0], ["Zn", "8j", 0.2845, 0.5, 0]]}}, "notes_on_the_results": {"notes": ["The relaxed crystal is itself among the listed phases, one from Alexandria.", "No lower state came from starting with parallel spins."]}, "run_times": {"relaxation_and_ground_state": ["The learned potential PET-MAD, first guess at the structure, which DFT may not use (13 atoms): 9 s on 4 vCPUs (Intel Xeon).", "r²SCAN single point, 5 runs (13 atoms): from 10 s (160 k-points, light settings) to 21 s (500 k-points) on 4 vCPUs (AMD EPYC), summing to 73 s.", "r²SCAN relaxation, 2 runs (13 atoms, 5 steps): 9 s (256 k-points) and 15 s (500 k-points) on 16 vCPUs (AMD EPYC).", "r²SCAN single point with band energies (13 atoms, 256 k-points, bands at 140 k-points): 15 s on 16 vCPUs (AMD EPYC).", "Together these used 16 vCPU-minutes."]}}